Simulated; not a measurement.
{"formula": "Pt2PdSn", "space_group": "P4/mmm", "property": "orbital make-up of the electronic states", "method": {"name": "r²SCAN, with Löwdin's projections of the states", "program": "our DFT code", "known_error": "In our tests on 61 crystals, our DFT code and VASP agreed within 0.05 eV on a centre and 1 point on a share nine times in ten, but another choice of orbitals often changes a share by 10 to 60% of itself, and typically moves a centre by 0.1 eV, or by 0.3 for an early metal's d and 0.7 for a metal's p."}, "notes": ["Our DFT code projects the states on free atoms' orbitals, made orthogonal by Löwdin's method, and our own script averages over energy, so counts and shares are approximate.", "A shell's centre is the mean energy of the middle 80% of its filled states, over all its element's atoms, and its marks are the means around their 10% and 90% points. Its count includes its share of the bonds, so a formally empty shell has one too.", "Energies are from the Fermi level, and states are counted down to −12 eV, or −17 for Sn 5s and Sn 5p. A shell may have gaps between its marks, so its centre is a mean and needn't be a level. Weight in a distant band can pull a mark far out, and the centre too.", "Densities of states are of both spins, and are converged to about 5%, except beside narrow peaks and in dips. Those at the Fermi level are averaged over about 0.1 eV, so beside a steep edge they take in its tail.", "The rest of the states lies in shells that aren't named, such as most elements' outer s, or in no orbital, as between the atoms. Most metals' empty p shells aren't projected on, so their neighbours' counts and shares take in part of that weight.", "These states are calculated without spin–orbit coupling, which would split Pt 5d and Sn 5p."], "values": {"filled_shells": {"Pt 5d": {"electrons_per_atom": 9.1, "centre_eV": -3.28, "lower_mark_eV": -5.5, "upper_mark_eV": -1.1}, "Pd 4d": {"electrons_per_atom": 9.3, "centre_eV": -3.06, "lower_mark_eV": -5.4, "upper_mark_eV": -1.1}, "Sn 5s": {"electrons_per_atom": 1.4, "centre_eV": -7.98, "lower_mark_eV": -10.4, "upper_mark_eV": -1.1}, "Sn 5p": {"electrons_per_atom": 2.4, "centre_eV": -5.07, "lower_mark_eV": -7.2, "upper_mark_eV": -2.1}}, "states_at_the_fermi_level_per_eV_per_atom": 0.2, "mean_states_per_eV_per_atom_in_ranges_from_the_fermi_level": {"−1.5 to 0 eV": 0.8, "−0.3 to 0 eV": 0.35, "0 to 0.3 eV": 0.16, "0 to 1.5 eV": 0.37}, "shares_at_the_fermi_level_percent": {"Pt 5d": 62, "Pd 4d": 23, "Sn 5p": 9, "the rest": 5}, "states_at_the_fermi_level_per_eV_per_atom_of_its_element": {"Pt 5d": 0.24, "Pd 4d": 0.18, "Sn 5s": 0.001, "Sn 5p": 0.073}}, "structure": {"cell": {"a": 4.014, "c": 4.016}, "sites": [["Pt", "2e", 0, 0.5, 0.5], ["Pd", "1a", 0, 0, 0], ["Sn", "1c", 0.5, 0.5, 0]], "relaxed_in": "r²SCAN", "starting_structure": "a calculated one from the Alexandria database"}, "ground_state": {"method": "r²SCAN", "program": "our DFT code", "energy_above_hull_meV_per_atom": 0, "magnetic_order": "none"}, "notes_on_the_results": {"notes": ["Within 1.5 eV of the Fermi level the density of states, per eV and atom and averaged over about 0.1 eV, is highest (1.35) at the lower end of that range. Within 1.5 eV of the Fermi level it is lowest (0.16) at +0.15 eV."]}, "run_times": {"this_property": ["Our DFT code, r²SCAN single point with density of states (4 atoms, 9×9×9 k-mesh, 16×16×16 k-mesh for the density of states): 26 s on 4 vCPUs (AMD EPYC)."]}}